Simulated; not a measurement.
{"formula": "SrVO3", "space_group": "I4/mcm", "property": "effective masses", "method": {"name": "r²SCAN+U without spin–orbit coupling or phonons, as the bare bands' conductivity masses, averaged over each edge's carriers at 300 K", "program": "The DFT code and BoltzTraP2 26.3.1", "known_error": "Our tests don't cover masses that fail their checks, or that are from a gap under 0.1 eV."}, "notes": ["Values are capped at 50 mₑ. A heavier mass is only rough, and the interpolation's noise can make it far too light.", "These masses can depend strongly on the U, and with the same U two codes differed by a quarter in one of our tests. Real carriers in such a crystal may hop as small polarons, which are left out.", "The remaining notes are on the crystal's structure and ground state.", "r²SCAN+U can choose the wrong magnetic order, or give one to a crystal that really has none.", "A U can give moments to a compound with one d electron that really has none, as it does the metal SrVO₃, and VO₂, whose ions really pair.", "With a U, an order of the d orbitals can distort a crystal far more than it really does."], "caution": "Some of these results are doubtful; see the notes after them.", "structure": {"cell": {"a": 5.403, "c": 7.871}, "sites": [["Sr", "4a", 0, 0, 0.25], ["V", "4d", 0, 0.5, 0], ["O", "4b", 0, 0.5, 0.25], ["O", "8h", 0.2416, 0.7416, 0]], "relaxed_in": "r²SCAN+U (U = 1 eV on V)", "starting_structure": "a calculated one from the Open Quantum Materials Database"}, "values": {"electron_mass_mₑ": null, "hole_mass_mₑ": null}, "ground_state": {"method": "r²SCAN+U", "program": "dft", "energy_above_hull_meV_per_atom": 0, "magnetic_order": "antiferromagnetic"}, "notes_on_the_results": {"notes": ["Carrier masses, by BoltzTraP2 on the DFT code's bands in r²SCAN+U without spin–orbit coupling, whose gap is 0.09 eV. They are averaged over the carriers in all of a band edge's valleys at 300 K, with one relaxation time. The figures in these notes are only a guide, and aren't given as values.", "Electrons: 0.51 mₑ in the ab plane and 58000 along c, with a harmonic mean of 0.76. Their density-of-states mass, with all bands and valleys, is 1.92 mₑ. At the edge's own wavevector, the next band of its spin lies 0.73 eV higher. Among the states within 0.1 eV of the edge, that vertical distance falls to about 0.72 eV.", "Holes: 2.11 mₑ in the ab plane and 5.38 along c, with a harmonic mean of 2.64. Their density-of-states mass, with all bands and valleys, is 12.5 mₑ. At the edge's own wavevector, the next band of its spin lies 0.17 eV lower. Among the states within 0.1 eV of the edge, that vertical distance falls to zero.", "The magnetic cell is twice as large as the crystal's primitive cell. That folds the bands, so the next band can be the same one, brought from another wavevector.", "With a gap under 0.1 eV the masses are unsure, since a slight error in the levels could close it, or change a light mass greatly.", "The remaining notes are on the crystal's structure and ground state.", "The crystal's relaxation began in space group R-3c with 10 atoms in the primitive cell, and didn't keep that symmetry, though it ended within 0.03 Å of some that it had lacked."]}, "run_times": {"this_property": ["r²SCAN+U single point with band energies, 6 runs (20 atoms, 405 k-points, spin-polarised): from 32 s (bands at 1 k-point) to 1.7 min (bands at 320 k-points) on 16 vCPUs (AMD EPYC), summing to 6.2 min.", "BoltzTraP2, band interpolation and Boltzmann transport (20 atoms, 6 bands, 639 irreducible k-points): 10 s on 4 vCPUs (AMD EPYC).", "Together these used 1.7 vCPU-hours."]}}